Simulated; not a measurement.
{"step": "Ge–H + H on an anion → bare Ge + H₂, in a cell of charge +1", "site": "a dangling bond on Ge, backed by three Ge", "place": "0.6 Å into the Ge from interface 2, the lower (001) face of Ge under Al₂O₃", "stack": "Al₂O₃ on Ge(001)", "series": ["H that takes the H off one passivated site (at H116, a dangling bond on Ge, backed by three Ge) in a stack of Al₂O₃ on Ge(001), by that H", "the step X–H + H on an anion → bare X + H₂, in a cell of charge +1 (X is the site's own atom), at the dangling bonds in a stack of Al₂O₃ on Ge(001)"], "model": "The clean cell has 242 atoms and is 11.4 × 11.4 Å in the plane. It repeats 17 Å of Ge and 13 Å of amorphous Al₂O₃, with no vacuum. The cell is a periodic stack of 17 Å of Ge(001), at its own r²SCAN lattice in the plane, and 13 Å of amorphous Al₂O₃, of about 3.1 g/cm³. The channel's two faces have 25 Ge–O and 4 Ge–H bonds, and 2 Ge–Ge between their own atoms. The film has just enough oxygen to close every shell. The learned potentials NEP89 and PET-MAD melted the film and cooled it over about 140 ps, with restraints that kept the faces' chosen bonds, the layers and a small dipole, and kept it from crystallising. It was chosen from several such quenches for a clean gap and a weak field in the channel, in r²SCAN. r²SCAN made and undid 12 defects in it, to let it settle, and relaxed its atoms and its period. A real interface has many local structures, and this is only one model. ", "method": "Plane-wave PAW DFT in our DFT code, with waves that fade out about a cutoff of 510 eV and end at 561, the one k-point (¼, ¼, ¼) and 0.01 eV of Gaussian smearing. A model of springs sketched routes for this step, with its possible partners and the sides from which they meet. A learned potential followed those, and proposed 4 routes. The meta-GGA r²SCAN took a single point at each one's top, and relaxed the ends of each, with all atoms free in a fixed lattice. It ran a climbing-image nudged elastic band of five inner images on 3 of them, and the one with about the lowest top is given, with a preference for the named bonds and for low ends. The screened hybrid HSE06 then relaxed that route's ends and band again. The values in the double range-separated hybrid HISS are single points on HSE06's structures. A charge's periodic images are removed by this study's own solution of Komsa and Pasquarello's model for layered dielectrics. A band edge is the bulk's in the same functional, lined up by the potential in its layer. Every functional's start, top and end were solved with a search for lower electronic states. This is one step at one site of one model, and another mechanism can be lower. The energies have no vibrations, tunnelling or temperature.", "known_errors": "Against 10 measured activation energies of H₂'s reaction with dangling bonds and of the H's loss, with zero-point terms, HSE06 was 0.35 eV off on average (16% of their size). That missed our marks, but beat predicting no change between like cases. The others' mean misses were: HISS 0.36 eV (17%), r²SCAN 0.39 eV (18%). At the Si and Ge of a channel, its barriers counted from H₂ in the gas were on average 0.33 eV too low (21%), and its energies to free an H atom 0.48 eV too high (18%). Some of the measured barriers count from H₂ dissolved in the oxide, which could move that first error by 0.1 eV (6%) either way. Those are all in Si, SiGe, SiC or SiO₂, and no other material's, passivant's or step's energy was checked. This stack's HSE06 barrier for holes from Ge into amorphous Al₂O₃, as a mean over its interfaces, is 0.90 eV (28%) under one laboratory's measurement. In 162 cases drawn at random, a wider search from another seed found a top over 0.1 eV lower in r²SCAN for 11, by up to 1.05 eV (65% of its barrier). In 124 cases, VASP's r²SCAN barrier on the same structures differed by 0.01 eV on average (0.9%). A site alone was relaxed once from the clean stack's structure, with no search for lower forms. ", "notes": ["In HSE06 the end reacted as it relaxed, so it was relaxed again with Ge6–H243 and O219–H244 held apart, at about a learned potential's distance. It is no minimum, and energies that count from it depend on that distance.", "In HSE06 and r²SCAN the program warned that the band's barrier is doubtful.", "In HSE06 and r²SCAN no point of the path is higher than its end, which stands for the top.", "In HSE06 the path dips at least 0.06 eV under its start on that side of the top, so the barrier from that dip is higher.", "In r²SCAN another route's start, with the reactants placed otherwise, lies 0.24 eV under this one's, so the barrier from there is that much higher.", "In r²SCAN the top is lower with more unpaired spins than the path had, and has that state's energy, without a relaxation of its own.", "In r²SCAN the end is lower with more unpaired spins than the path had, and has that state's energy, without a relaxation of its own."], "conventions": "The reaction energy is the end's less the start's. Each is this route's own local minimum, with the reactants or the products side by side, and their lowest form can lie well under it. Atoms keep their numbers in the clean stack, but for added ones and the site's own H, which follow those, and z runs across the layers. Each near atom is given in one periodic image, so a bond may cross the cell's edge. An IAO charge is an atom's charge in our DFT code's intrinsic atomic orbitals. This thin cell's gap is wider than the bulk's, so it can hold a carrier on atoms that it would leave in a thick layer.", "bonds_in_HSE06": {"broken": ["Ge6–H243", "O219–H244"], "formed": ["Al176–O219", "H243–H244"]}, "barrier_eV": {"HSE06": 2.11, "HISS": 2.34, "r²SCAN": 1.89}, "reverse_barrier_eV": {"HSE06": 0.0, "HISS": 0.0, "r²SCAN": 0.0}, "reaction_energy_eV": {"HSE06": 2.11, "HISS": 2.34, "r²SCAN": 1.89}, "eV over the neutral dangling bond alone, H₂ in the gas and a hole at the valence edge of Ge": {"start": {"HSE06": -1.72, "HISS": -2.14, "r²SCAN": -1.37}, "top": {"HSE06": 0.39, "HISS": 0.2, "r²SCAN": 0.52}, "end": {"HSE06": 0.39, "HISS": 0.2, "r²SCAN": 0.52}}, "agreement_of_the_functionals": {"spread_of_the_barrier": "0.45 eV, or 21% of HSE06's barrier", "all_give_the_reaction_energy_one_sign": true}, "paths": {"HSE06": {"distance_along_it_angstrom": [0.0, 0.78, 1.13, 1.72, 2.47, 3.22, 4.08], "uncorrected_energy_eV": [0.0, -0.06, 0.07, 0.03, 0.38, 2.08, 2.17], "lengths_angstrom": {"Ge6–H243": [1.51, 1.51, 1.51, 1.52, 1.55, 1.96, 2.52], "Al176–O219": [2.73, 2.73, 2.72, 2.6, 2.34, 2.04, 1.95], "O219–H244": [0.96, 0.96, 0.96, 0.96, 0.97, 1.68, 2.14], "H243–H244": [2.02, 2.01, 2.01, 1.88, 1.52, 0.83, 0.76]}}, "r²SCAN": {"distance_along_it_angstrom": [0.0, 0.44, 0.91, 1.4, 1.87, 2.41, 2.89], "uncorrected_energy_eV": [0.0, 0.03, 0.17, 0.63, 1.82, 1.98, 1.99], "lengths_angstrom": {"Ge6–H243": [1.51, 1.51, 1.53, 1.61, 1.89, 2.23, 2.52], "Al176–O219": [2.73, 2.6, 2.44, 2.28, 2.1, 1.97, 1.95], "O219–H244": [0.96, 0.96, 0.97, 1.02, 1.55, 1.94, 2.14], "H243–H244": [1.99, 1.85, 1.67, 1.34, 0.88, 0.77, 0.76]}}}, "hydrogen's_vibrations_in_r²SCAN": {"moving_atoms_with_all_others_held": ["H243", "H244"], "harmonic_modes_per_cm": {"start": [414, 465, 595, 806, 2211, 3707], "top": [176, 332, 460, 477, 557, 4138], "end": [176, 332, 460, 477, 557, 4138]}, "zero_point_energy_to_add_eV": {"barrier": {"H": -0.128, "D": -0.09}, "reverse_barrier": {"H": 0.0, "D": 0.0}, "reaction_energy": {"H": -0.128, "D": -0.09}}}, "electrons_in_HSE06": {"gap of Ge, eV": 0.67, "start": {"iao_charges": {"H243": -0.04, "H244": 0.42, "Ge6": 0.11, "O219": -0.77}}, "top": {"iao_charges": {"H243": -0.04, "H244": 0.09, "Ge6": 0.31, "O219": -0.91}, "localised orbitals over the valence edge of Ge": [{"eV": 0.16, "spin": "both", "filling": 0.0, "largest_shares": {"Ge6": 0.36}}]}, "end": {"iao_charges": {"H243": -0.04, "H244": 0.09, "Ge6": 0.31, "O219": -0.91}, "localised orbitals over the valence edge of Ge": [{"eV": 0.16, "spin": "both", "filling": 0.0, "largest_shares": {"Ge6": 0.36}}]}}, "ends_in_HSE06": {"start": [{"atom": "H243", "bonds_angstrom": {"Ge6": 1.513}}, {"atom": "H244", "bonds_angstrom": {"O219": 0.958}}, {"atom": "Ge6", "bonds_angstrom": {"H243": 1.513, "Ge16": 2.417, "Ge9": 2.425, "Ge3": 2.475}, "bond_angles_degrees": [101.9, 105.9, 107.2, 111.8, 114.4, 115.4]}, {"atom": "O219", "bonds_angstrom": {"H244": 0.958, "Al143": 1.815, "Al197": 1.898}, "bond_angles_degrees": [105.6, 117.2, 127.7]}], "end": [{"atom": "H243", "bonds_angstrom": {"H244": 0.757}}, {"atom": "H244", "bonds_angstrom": {"H243": 0.757}}, {"atom": "Ge6", "bonds_angstrom": {"Ge9": 2.416, "Ge16": 2.437, "Ge3": 2.493}, "bond_angles_degrees": [110.0, 110.8, 116.1]}, {"atom": "O219", "bonds_angstrom": {"Al143": 1.777, "Al197": 1.824, "Al176": 1.953}, "bond_angles_degrees": [93.5, 105.1, 118.1]}]}, "near_atoms_in_HSE06_angstrom": {"start": {"H244": [-0.33, -0.52, -0.92], "H243": [0.62, -0.69, 0.86], "O219": [0.07, -1.19, -1.48], "O137": [2.67, -0.53, -0.54], "Ge6": [1.19, -0.34, 2.21], "Al197": [1.87, -1.77, -1.49], "O117": [-2.4, 1.73, 0.47], "O230": [1.64, 1.3, -2.34], "O138": [-1.36, 1.88, -2.05], "O139": [0.3, 3.12, -0.78], "O115": [-0.83, -3.15, 1.02], "Al143": [-0.48, -1.24, -3.21], "Al148": [-1.44, 2.93, -0.51], "Al176": [-0.31, -3.72, -0.53], "Ge16": [-0.6, 0.63, 3.51], "Ge7": [-1.98, 2.2, 2.2], "O124": [-2.22, -1.02, -2.79], "O224": [1.35, -3.4, -1.03], "O157": [1.79, -1.45, -3.27], "Al150": [1.75, 0.25, -3.75], "Ge3": [3.01, 1.34, 2.21], "O233": [0.01, 0.12, -4.29], "O135": [-1.8, -3.59, -1.54], "Al196": [-3.05, -2.52, -2.12], "Ge9": [2.23, -2.2, 3.37], "O232": [-0.11, -2.8, -4.0]}, "top, those over 0.1 Å from the start": {"H244": [0.0, 0.0, 0.0], "H243": [0.18, 0.64, 0.36], "O219": [0.02, -1.64, -1.38], "Ge6": [1.38, -0.29, 2.37], "Al197": [1.83, -1.85, -1.46], "O139": [0.27, 3.22, -0.8], "Al143": [-0.48, -1.3, -3.05], "Al176": [-0.29, -3.43, -0.67], "O224": [1.5, -3.53, -0.95], "Ge3": [3.16, 1.45, 2.23], "O233": [-0.04, 0.1, -4.2], "O135": [-1.9, -3.56, -1.52], "Ge9": [2.29, -2.32, 3.33]}, "end, those over 0.1 Å from the start": {"H244": [0.0, 0.0, 0.0], "H243": [0.18, 0.64, 0.36], "O219": [0.02, -1.64, -1.38], "Ge6": [1.38, -0.29, 2.37], "Al197": [1.83, -1.85, -1.46], "O139": [0.27, 3.22, -0.8], "Al143": [-0.48, -1.3, -3.05], "Al176": [-0.29, -3.43, -0.67], "O224": [1.5, -3.53, -0.95], "Ge3": [3.16, 1.45, 2.23], "O233": [-0.04, 0.1, -4.2], "O135": [-1.9, -3.56, -1.52], "Ge9": [2.29, -2.32, 3.33]}}, "other_routes_in_r²SCAN": ["Its top lies 0.01 eV over the given one's.", "Its top lies 0.04 eV over the given one's."], "run_times": ["r²SCAN relaxation in our DFT code (242 atoms): 102 s on 16 vCPUs (AMD EPYC).", "r²SCAN single point with a search for lower states in our DFT code, 4 runs (241 to 243 atoms): 150 to 506 s each on 16 vCPUs (AMD EPYC, Intel Xeon 6975P-C).", "sketches of the reaction's routes from a model of springs: 4 s on 2 vCPUs (AMD EPYC).", "searches for saddles and their ends with a learned potential, and not DFT (243 atoms): 31 s on one shared H100.", "r²SCAN single point in our DFT code, 4 runs (243 atoms): 92 to 203 s each on 16 vCPUs (Intel Xeon).", "r²SCAN relaxation of a reaction's end in our DFT code, 10 runs (241 to 243 atoms): 141 to 748 s each on 16 vCPUs (AMD EPYC, Intel Xeon).", "r²SCAN elastic band in our DFT code, 3 runs (243 atoms): 535 to 1,161 s each on 32 vCPUs (Intel Xeon).", "HSE06 relaxation in our DFT code (242 atoms): 231 s on 32 vCPUs (AMD EPYC).", "HSE06 single point with a search for lower states in our DFT code, 4 runs (241 to 243 atoms): 49 to 55 s each on one H100.", "HSE06 relaxation of a reaction's end in our DFT code (243 atoms): 272 s on 32 vCPUs (Intel Xeon).", "HSE06 relaxation of a reaction's end in our DFT code, 3 runs (241 to 243 atoms): 16 to 39 s each on one H100.", "HSE06 elastic band in our DFT code (243 atoms): 121 s on one H100.", "HISS single point with a search for lower states in our DFT code, 3 runs (241 to 243 atoms): 61 to 76 s each on one H100.", "HISS single point with a search for lower states in our DFT code (242 atoms): 83 s on one H200.", "r²SCAN displacements of hydrogen in our DFT code, 2 runs (243 atoms): 798 to 1,154 s each on 16 vCPUs (AMD EPYC, AMD EPYC 9755)."]}